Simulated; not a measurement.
{"formula": "Rb2Cu3PdF12", "space_group": "R-3m", "property": "refractive index and optical absorption", "method": {"name": "r²SCAN by independent particles, moved to HSE06's gap, without excitons, local fields, phonons or spin–orbit coupling", "program": "dft", "known_error": "We have no test on magnets, and in our tests on 54 other crystals with direct gaps over 1.2 eV, it missed the refractive index measured below the gap by 3% on average."}, "notes": ["The onsets share the error of HSE06's gap. In our tests on 44 magnetic insulators of 3d metals, HSE06 missed the measured gap, mostly an edge of absorption, by 0.7 eV on average, and was usually too wide.", "The remaining notes are on the crystal's structure and ground state.", "r²SCAN can choose the wrong magnetic order, or give one to a crystal that really has none."], "caution": "Some of these results are doubtful; see the notes after them.", "values": {"refractive_index_at_long_wavelengths": 1.72, "electronic_permittivity": 2.97, "refractive_index_at_589_nm": 1.84, "refractive_index_at_589_nm_by_polarisation": {"across c": 1.76, "along c": 1.98}, "birefringence_at_long_wavelengths": 0.131, "birefringence_at_589_nm": 0.229, "abbe_number": 6.1, "onset_of_direct_absorption_at_1_per_μm_eV": 3.16, "onset_above_band_gap_eV": 0.01, "onset_of_direct_absorption_at_10_per_μm_eV": 3.19, "direct_absorption_at_589_nm_per_μm": 0, "efficiency_of_an_ideal_solar_cell_0.5_μm_thick_by_direct_absorption_percent": 3.0}, "structure": {"cell": {"a": 7.005, "c": 19.575}, "sites": [["Rb", "6c", 0, 0, 0.391], ["Cu", "9d", 0.5, 0, 0.5], ["Pd", "3a", 0, 0, 0], ["F", "18h", 0.1321, 0.8679, 0.1879], ["F", "18h", 0.1323, 0.8677, 0.9449]], "relaxed_in": "r²SCAN", "starting_structure": "a calculated one from the Alexandria database"}, "ground_state": {"method": "r²SCAN", "program": "dft", "energy_above_hull_meV_per_atom": 9, "magnetic_order": "antiferromagnetic", "kind_of_order_is_decided_in_this_method": false}, "notes_on_the_results": {"notes": ["Every transition is moved up by 1.89 eV, which makes the least direct gap 3.15 eV, as in HSE06. That is also its band gap.", "The transition across r²SCAN's least direct gap is weak: its Kane energy 2|p|²/m is 0.02 eV, as a mean over polarisations (0.00 across c and 0.07 along c). No transition at that point up to 3.0 eV higher has a mean Kane energy of 1 eV. But absorption is strong just above that gap, so the transition across the least direct gap doesn't describe the edge.", "The polarisations' onsets lie close together: their spread, from where one reaches 1 per μm to where all do, is 0.03 eV.", "Up to 10 eV, the mean ε₂, smoothed by 0.1 eV, has 5 peaks, of which the lowest in energy and the most prominent are 6.5 at 3.3 eV, 2.6 at 4.2 eV, 2.6 at 6.8 eV and 2.4 at 8.3 eV.", "Sunlight (AM1.5G) offers 1.2 mA/cm² above the band gap of 3.15 eV, of which a film 500 nm thick on a mirror, with no reflection at its front, absorbs 1.1. With only the radiative loss of a perfect absorber with that gap, a film's efficiency would be 3.0%. That is as uncertain as the absorption near the edge.", "The shift exceeds the gap that it corrects, so the strength of the absorption near the edge is uncertain. Where that absorption is strong, the index is uncertain too, even at long wavelengths. In a magnet one shift for all transitions is crude, and those within an ion's own shell, which colour many such crystals, are missing. Its magnetic order, with its orbitals, has less symmetry than the given structure, and so adds to any difference between polarisations. Domains, or warmth, would average that part out.", "The order of its spins splits polarisations that the given structure makes alike, so the spread of the onsets is unsure, and the birefringence may owe something to that order.", "The remaining notes are on the crystal's structure and ground state.", "The magnetic order is undecided, since the lowest states are too close to rank with confidence.", "The gap depends on the order: in r²SCAN and on the same k-points, another state, with a net moment of 1.0 μB per formula unit, has a gap that is 0.17 eV narrower.", "In its magnetic order, a distortion shifts atoms by up to 0.04 Å, which is averaged out in the structure that is given.", "Without a U, the gap in r²SCAN of a compound with moments on an open d shell can be several times too narrow."]}, "run_times": {"this_property": ["HSE06 single point with band energies (36 atoms, 18 k-points, bands at 7 k-points, spin-polarised): 3.1 min on 32 vCPUs (Intel Xeon).", "r²SCAN single point with independent-particle optics (36 atoms, 100 k-points, 302 bands, k·p interpolation between the k-points, spin-polarised): 4.9 min on 16 vCPUs (Intel Xeon).", "r²SCAN single point with independent-particle optics (36 atoms, 100 k-points, 1 k-point for the optics, 57 empty bands, spin-polarised): 6.3 min on 16 vCPUs (Intel Xeon).", "Together these used 4.6 vCPU-hours."]}}